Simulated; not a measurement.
{"formula": "Y2InCl7", "space_group": "Pnma", "property": "dielectric response", "method": {"name": "r²SCAN perturbation theory for the field, and r²SCAN+rVV10 finite displacements for the vibrations, at 0 K", "program": "dft", "known_error": "In our tests against measurements, in r²SCAN, electronic permittivities of main-group and closed-shell compounds were typically 4% too high (65 crystals)."}, "notes": ["The indices and the reflectance, at normal incidence, hold well below the gap and above the vibrations, and the polarisability is by Clausius and Mossotti's relation. A single permittivity is a mean over directions, and the single index and the reflectance follow from the mean electronic permittivity. The principal indices are listed lowest first, and the birefringence is their spread.", "Tensors have x along a and y in the plane of a and b, and a Born tensor is that of the atom at its site's listed position, with a row for each direction of the field. An element's sites are numbered in the structure's order.", "The listed frequencies are harmonic, at Γ and transverse, with each degenerate set given once, and a negative one is imaginary. Stability away from Γ wasn't calculated.", "The remaining notes are on the crystal's structure and ground state.", "The gap of a halide in r²SCAN+rVV10 is typically 25 to 35% too narrow, by our tests."], "caution": "Some of these results are doubtful; see the notes after them.", "structure": {"cell": {"a": 12.439, "b": 6.867, "c": 12.61}, "sites": [["Y", "4c", 0.2336, 0.25, 0.0337], ["Y", "4c", 0.2488, 0.25, 0.3354], ["In", "4c", 0.039, 0.25, 0.6987], ["Cl", "4c", 0.4005, 0.25, 0.1812], ["Cl", "8d", 0.1113, 0.0098, 0.9139], ["Cl", "8d", 0.1268, 0.0084, 0.4539], ["Cl", "8d", 0.1696, 0.0026, 0.1871]], "relaxed_in": "r²SCAN+rVV10", "starting_structure": "a measured one from the Crystallography Open Database"}, "values": {"static_permittivity": null, "electronic_permittivity": 3.51, "ionic_permittivity": null, "refractive_index": 1.87, "principal_refractive_indices": [1.831, 1.891, 1.897], "birefringence": 0.065, "reflectance_below_the_gap": 0.092, "electronic_polarisability_Å3_per_formula_unit": 29.3, "static_permittivity_tensor": null, "electronic_permittivity_tensor": [[3.35, 0, 0], [0, 3.6, 0], [0, 0, 3.58]], "born_charges_e": [{"site": "Y1", "mean": 3.56, "tensor": [[2.95, 0, -0.08], [0, 3.6, 0], [0.16, 0, 4.12]]}, {"site": "Y2", "mean": 3.5, "tensor": [[3.04, 0, -0.19], [0, 3.88, 0], [-0.2, 0, 3.57]]}, {"site": "In", "mean": 2.03, "tensor": [[1.82, 0, 0.33], [0, 2.23, 0], [0.17, 0, 2.03]]}, {"site": "Cl1", "mean": -1.33, "tensor": [[-1.33, 0, 0.08], [0, -1.19, 0], [0.03, 0, -1.48]]}, {"site": "Cl2", "mean": -1.27, "tensor": [[-1.06, 0.16, -0.24], [0.21, -1.47, -0.41], [-0.23, -0.43, -1.28]]}, {"site": "Cl3", "mean": -1.32, "tensor": [[-1.22, -0.04, -0.06], [-0.05, -1.49, 0.39], [-0.06, 0.4, -1.24]]}, {"site": "Cl4", "mean": -1.28, "tensor": [[-0.96, -0.4, 0.15], [-0.43, -1.3, 0.15], [0.11, 0.16, -1.59]]}], "infrared_active_frequencies_cm-1": [-8, 25, 27, 39, 41, 49, 50, 56, 58, 79, 89, 99, 112, 118, 124, 127, 138, 139, 145, 148, 166, 167, 167, 172, 177, 179, 196, 200, 208, 209, 220, 232, 239, 243, 244, 244, 245, 250, 254, 260, 268, 272, 277, 294], "permittivity_that_each_adds": null, "other_optical_frequencies_cm-1": [-18, -6, -2, 19, 23, 23, 25, 30, 31, 36, 37, 39, 44, 45, 49, 54, 61, 63, 63, 74, 87, 91, 91, 94, 101, 102, 106, 120, 120, 124, 127, 131, 142, 147, 150, 150, 153, 160, 162, 167, 173, 177, 178, 178, 181, 185, 186, 193, 196, 198, 199, 208, 210, 218, 218, 219, 227, 230, 232, 244, 250, 252, 253, 253, 258, 259, 263, 267, 269, 271, 276, 283, 301], "highest_polar_longitudinal_frequency_cm-1": 299}, "ground_state": {"method": "r²SCAN+rVV10", "program": "dft", "energy_above_hull_meV_per_atom": 0, "magnetic_order": "none"}, "notes_on_the_results": {"notes": ["The static permittivity is too unsure to count as a result. A polar vibration, at 8i cm⁻¹, is too near zero to tell whether the crystal would distort, since for such a vibration a real frequency under 20 cm⁻¹ can't be told from an imaginary one. From the electrons and the real vibrations alone, the static permittivity would be 12.5 along a, 6.91 along b and 17.5 along c, with a mean of 12.3. That leaves out a polar vibration that came out imaginary or at zero, so a real crystal's value may be far higher for a field along that vibration's dipole.", "The lowest optical vibration's kinetic energy is 50% In, 38% Cl and 12% Y, and the highest one's 53% Cl and 47% Y.", "By site, the lowest vibration's kinetic energy is 50% In and 26% Cl3.", "The structure's symmetry forbids piezoelectricity."]}, "run_times": {"this_property": ["r²SCAN+rVV10 finite-difference Γ-point phonons with their ground state (40 atoms, 8 k-points): 6.5 min on 16 vCPUs (Intel Xeon).", "r²SCAN DFPT permittivity and Born charges with their ground state (40 atoms, 8 k-points, further k-points of its own for the field's response): 72 s on 16 vCPUs (AMD EPYC).", "Together these used 2.1 vCPU-hours."]}}